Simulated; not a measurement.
{"material": "amorphous SiO₂/largely crystalline HfO₂ with an oxide layer of 75% Te and 25% Dy", "family": "dipole layers between amorphous silica and largely crystalline hafnia", "design": {"dopant": "Te", "codopant": "Dy", "share": 25}, "added_cations_1e14_per_cm2": {"Dy": 1.81, "Te": 5.44}, "method": "Learned potentials made this structure. NEP89 quenched the two films, and PET-MAD relaxed them, and then, with every mass set to 25 u, melted the middle of the stack at 5000 K, held it at 3200 K for 4.5 ps, cooled it to 1400 K in 9 ps and then to 100 K, and relaxed it. r²SCAN in our DFT code at 500 eV (PAW, Γ point, dipole correction) then relaxed it for up to 12 steps, towards 0.12 eV/Å. Atoms tagged 0 stayed where the potentials put them, and those tagged 2 moved as one body. The undoped stacks' and crystalline oxides' values were calculated beforehand in our DFT code, with the same PAW files. A threshold shift is the vacuum step of a blank, which is the same stack with a layer of HfO₂, less this stack's. The learned potential is poor for open 4f shells, so it melted Y in place of Dy, and only the DFT relaxation tells the two apart. There Dy is trivalent, with its 4f electrons held in the core, so their levels are left out of the gap.", "check_against_measurements": "This method missed its check: for six elements, differences between mean shifts were 0.32 V off, where 0.25 was allowed and predicting no change gives 0.44. That supports a large change's direction, and not its size. The other quantities are unchecked. Measured with Dy alone, in other stacks: about −0.25 V from a 1 nm cap, of which an unknown share reached the interface (Van Elshocht et al., Journal of Vacuum Science and Technology B 27, 209, 2009). No measured shift was compared for Te.", "limits": "There is no silicon channel, gate metal or fixed charge, and the layer was put at the interface by hand. The potentials have no explicit long-range electrostatics. PET-MAD's energies favour large dipoles more than r²SCAN's do, so it probably exaggerates differences between layers. The slab's free faces can set its gap. The melt's height is fixed by an assumed volume for each oxide, which the added thickness mostly repeats.", "note": "This is one small glass. Its step scatters from glass to glass by 0.6 to 1.2 V, depending on the layer, so only the mean of many is a prediction. A state's shares are as our DFT code divides it among the atoms, and another division would give other shares.", "caution": "Some of these results are doubtful; see the notes after them.", "zero_of_the_shifts": "The blank only adds HfO₂ to HfO₂, which should shift nothing, yet its vacuum step lies 0.26 ± 0.05 V from that of the stack with no layer, for an unknown cause. So the zero of these shifts is unsure by about that much, and those from the blank were mostly more negative than the measured ones.", "threshold_shift_of_all_cells_V": {"mean": -0.775, "standard_error": 0.076, "cells": 127, "mean_from_the_stack_with_no_layer": -0.503}, "r2SCAN": {"vacuum_step_hafnia_less_silica_eV": -1.649, "slab_gap_eV": 3.691, "highest_filled_state_shares": {"O": 0.8, "Si": 0.01, "Hf": 0.0, "Dy": 0.0, "Te": 0.19}, "lowest_empty_state_shares": {"O": 0.47, "Si": 0.02, "Hf": 0.02, "Dy": 0.01, "Te": 0.48}, "threshold_shift_V": -0.736, "largest_force_left_eV_per_angstrom": 0.097, "dopants": {"Dy": {"effective_coordination_number": 5.56, "oxygen_bond_angstrom": 2.272, "share_of_its_oxygens_on_Si": 0.27, "share_of_its_oxygens_on_Hf": 0.82}, "Te": {"effective_coordination_number": 3.18, "oxygen_bond_angstrom": 1.911, "share_of_its_oxygens_on_Si": 0.47, "share_of_its_oxygens_on_Hf": 0.37}}, "Si_O_Si_bridges": 41, "oxygens_on_one_Si": 15, "O_O_bonds": 0}, "structure_from_the_learned_potentials": {"cell_angstrom": [10.5, 10.5, 30.0], "elements": "O Si Si Si O O O Si O O O Si Si O Si O Si Si Si O Si O O Si O O O Si Si O O O O O Si O O Si O O Si O O O O Si O O Si O O O O Si O Si O O O Si Si O O Si O O O O O O O O Hf O O Hf O O O O Hf O O Hf Hf O Hf O O O Hf O Hf O O O O O Hf O Hf O O O Hf O O Hf O O Hf Hf O O Hf O O O O Hf Hf O O O O Hf O Hf O O Hf O O O Hf O O O Hf O Hf O O Hf O O Dy Te O O O O Dy Te O O Te O O Te O O O Te Te O O", "tags": "11100011111001000110111001011001110001011000001100101011000001110010000121212211121221122211111221212111221211112122221122111122221211222222112111111111111111111111111", "positions_angstrom": [[3.482, 3.446, 12.813], [4.439, 4.164, 11.578], [6.364, 7.433, 9.205], [1.159, 3.825, 6.03], [6.919, 7.622, 6.045], [6.469, 1.469, 6.267], [10.111, 4.136, 9.963], [8.876, 3.527, 10.855], [9.84, 0.253, 13.11], [7.761, 0.572, 11.311], [6.048, 1.932, 17.211], [8.874, 3.632, 6.355], [10.361, 4.846, 8.53], [1.204, 8.742, 17.564], [3.841, 4.795, 5.834], [1.033, 4.197, 7.616], [7.846, 0.888, 6.944], [7.179, 1.244, 9.935], [4.71, 9.959, 9.946], [4.77, 3.497, 5.434], [7.061, 5.8, 11.756], [10.109, 0.815, 10.333], [9.209, 8.029, 16.39], [8.081, 8.376, 6.929], [1.217, 0.791, 8.266], [8.3, 4.771, 11.694], [1.856, 8.238, 7.447], [4.994, 2.777, 16.354], [0.586, 10.408, 9.458], [8.982, 2.022, 6.648], [10.392, 9.069, 8.899], [5.545, 2.633, 11.892], [5.478, 8.54, 9.966], [7.682, 6.928, 12.809], [2.26, 1.358, 7.164], [3.602, 4.779, 7.433], [3.718, 9.927, 8.657], [9.301, 0.912, 11.735], [2.317, 4.683, 5.241], [7.696, 2.805, 9.987], [2.498, 9.452, 11.781], [7.567, 8.204, 8.489], [1.594, 2.268, 6.015], [10.159, 4.002, 5.404], [4.715, 6.122, 5.512], [6.066, 3.047, 6.318], [3.372, 5.498, 11.496], [5.62, 0.786, 9.86], [0.318, 7.854, 7.923], [0.245, 6.421, 8.696], [1.683, 9.913, 10.505], [8.157, 9.908, 6.388], [1.906, 10.079, 13.159], [4.162, 3.597, 8.375], [9.407, 2.517, 11.997], [9.022, 6.788, 17.397], [7.372, 3.883, 5.793], [3.384, 2.216, 7.976], [7.768, 0.681, 8.53], [3.17, 9.232, 7.281], [5.41, 7.195, 6.522], [4.239, 3.826, 9.972], [6.933, 6.396, 10.273], [0.442, 9.844, 13.894], [5.585, 6.609, 8.037], [2.811, 0.039, 6.387], [3.984, 10.014, 11.429], [9.612, 7.793, 6.802], [8.996, 4.578, 7.678], [4.389, 8.449, 6.59], [5.712, 3.369, 7.89], [8.453, 0.181, 16.24], [4.196, 0.014, 24.33], [9.002, 7.504, 18.872], [5.669, 0.015, 22.945], [3.274, 10.388, 20.588], [2.904, 8.772, 24.702], [8.189, 7.013, 22.751], [4.18, 5.342, 20.6], [7.595, 0.813, 18.91], [0.511, 1.618, 19.497], [8.192, 3.514, 22.752], [1.856, 8.772, 21.135], [4.196, 3.515, 24.333], [6.78, 5.267, 23.237], [6.443, 8.949, 16.911], [0.437, 4.995, 19.235], [5.664, 7.016, 22.943], [0.097, 1.764, 24.753], [0.097, 8.766, 24.756], [5.758, 1.771, 19.363], [9.412, 5.326, 20.515], [8.355, 3.513, 20.612], [4.203, 8.46, 20.285], [1.648, 5.231, 21.071], [2.943, 0.016, 22.744], [5.344, 8.763, 24.758], [1.831, 6.603, 18.913], [9.448, 3.514, 24.333], [7.42, 8.845, 21.051], [1.53, 5.269, 23.231], [9.555, 1.804, 20.962], [9.673, 3.259, 18.938], [4.46, 3.383, 19.014], [1.534, 1.767, 23.23], [0.412, 7.018, 22.94], [3.857, 6.792, 14.175], [6.784, 1.765, 23.238], [1.776, 1.759, 21.146], [6.977, 1.818, 21.109], [5.26, 8.536, 18.46], [7.992, 6.955, 20.553], [5.668, 3.516, 22.946], [1.689, 3.407, 19.14], [1.533, 8.767, 23.229], [0.417, 0.016, 22.94], [0.095, 5.266, 24.756], [5.342, 5.266, 24.759], [9.938, 10.176, 19.44], [3.117, 3.418, 20.609], [9.446, 7.015, 24.333], [8.194, 0.009, 22.752], [3.634, 8.904, 17.14], [0.676, 10.152, 15.441], [7.039, 3.604, 19.053], [8.372, 0.154, 20.619], [2.941, 3.517, 22.749], [9.451, 0.013, 24.332], [8.155, 5.267, 24.706], [8.157, 1.767, 24.708], [9.966, 9.666, 17.404], [2.901, 5.271, 24.702], [9.162, 8.789, 11.23], [3.535, 2.138, 16.319], [6.782, 8.765, 23.236], [2.937, 7.024, 22.747], [0.416, 3.517, 22.94], [2.905, 1.768, 24.702], [4.193, 7.017, 24.331], [5.345, 1.765, 24.759], [2.858, 7.021, 20.682], [0.161, 1.158, 17.468], [8.155, 8.764, 24.709], [5.554, 5.138, 19.162], [2.343, 7.845, 11.875], [10.435, 8.269, 13.73], [8.361, 2.199, 17.316], [9.573, 7.37, 12.223], [4.285, 1.699, 20.86], [10.193, 5.674, 17.465], [8.031, 3.689, 15.724], [5.7, 5.094, 12.179], [2.352, 0.376, 16.864], [4.619, 1.948, 13.362], [6.912, 5.209, 21.042], [6.415, 7.027, 19.292], [7.169, 9.594, 15.288], [5.922, 0.335, 14.735], [4.914, 10.459, 19.098], [2.508, 7.316, 17.194], [7.562, 6.04, 17.042], [5.442, 3.048, 14.753], [2.219, 0.465, 19.013], [2.562, 6.282, 13.012], [6.814, 5.052, 15.557], [5.401, 4.418, 16.786], [4.257, 6.674, 18.076]]}, "structure_after_r2SCAN": {"cell_angstrom": [10.5, 10.5, 30.0], "elements": "O Si Si Si O O O Si O O O Si Si O Si O Si Si Si O Si O O Si O O O Si Si O O O O O Si O O Si O O Si O O O O Si O O Si O O O O Si O Si O O O Si Si O O Si O O O O O O O O Hf O O Hf O O O O Hf O O Hf Hf O Hf O O O Hf O Hf O O O O O Hf O Hf O O O Hf O O Hf O O Hf Hf O O Hf O O O O Hf Hf O O O O Hf O Hf O O Hf O O O Hf O O O Hf O Hf O O Hf O O Dy Te O O O O Dy Te O O Te O O Te O O O Te Te O O", "tags": "11100011111001000110111001011001110001011000001100101011000001110010000121212211121221122211111221212111221211112122221122111122221211222222112111111111111111111111111", "positions_angstrom": [[3.212, 3.776, 12.626], [4.415, 4.256, 11.521], [6.343, 7.459, 9.208], [1.159, 3.825, 6.03], [6.919, 7.622, 6.045], [6.469, 1.469, 6.267], [10.125, 4.083, 9.933], [8.854, 3.543, 10.813], [9.71, 0.213, 12.994], [7.705, 0.556, 11.257], [5.334, 2.451, 17.055], [8.874, 3.632, 6.355], [10.361, 4.846, 8.53], [0.528, 9.205, 17.602], [3.841, 4.795, 5.834], [1.033, 4.197, 7.616], [7.846, 0.888, 6.944], [7.121, 1.255, 9.901], [4.672, 9.977, 9.97], [4.77, 3.497, 5.434], [7.062, 5.803, 11.765], [10.046, 0.833, 10.272], [8.556, 8.602, 16.151], [8.081, 8.376, 6.929], [1.217, 0.791, 8.266], [8.353, 4.849, 11.6], [1.856, 8.238, 7.447], [4.292, 3.363, 16.25], [0.563, 10.42, 9.449], [8.982, 2.022, 6.648], [10.392, 9.069, 8.899], [5.212, 2.628, 11.976], [5.484, 8.588, 9.964], [7.648, 6.877, 12.89], [2.26, 1.358, 7.164], [3.602, 4.779, 7.433], [3.718, 9.927, 8.657], [9.229, 0.937, 11.658], [2.317, 4.683, 5.241], [7.629, 2.824, 10.003], [2.43, 9.474, 11.814], [7.567, 8.204, 8.489], [1.594, 2.268, 6.015], [10.159, 4.002, 5.404], [4.715, 6.122, 5.512], [6.066, 3.047, 6.318], [3.631, 5.79, 11.356], [5.56, 0.824, 9.851], [0.318, 7.854, 7.923], [0.245, 6.421, 8.696], [1.634, 9.972, 10.539], [8.157, 9.908, 6.388], [1.799, 10.123, 13.183], [4.162, 3.597, 8.375], [9.348, 2.532, 11.971], [8.287, 7.36, 17.149], [7.372, 3.883, 5.793], [3.384, 2.216, 7.976], [7.768, 0.681, 8.53], [3.17, 9.232, 7.281], [5.41, 7.195, 6.522], [4.223, 3.861, 9.946], [6.852, 6.434, 10.314], [0.307, 9.919, 13.865], [5.585, 6.609, 8.037], [2.811, 0.039, 6.387], [3.932, 10.002, 11.452], [9.612, 7.793, 6.802], [8.996, 4.578, 7.678], [4.389, 8.449, 6.59], [5.712, 3.369, 7.89], [7.858, 0.689, 16.033], [3.452, 0.572, 24.112], [8.243, 8.14, 18.605], [4.924, 0.573, 22.727], [2.566, 10.901, 20.388], [2.16, 9.329, 24.484], [7.445, 7.571, 22.533], [3.431, 5.903, 20.342], [6.883, 1.335, 18.707], [-0.223, 2.164, 19.322], [7.448, 4.072, 22.534], [1.126, 9.318, 20.917], [3.452, 4.072, 24.115], [6.036, 5.825, 23.019], [5.729, 9.559, 16.622], [-0.289, 5.521, 18.996], [4.92, 7.573, 22.725], [-0.647, 2.322, 24.535], [-0.647, 9.323, 24.538], [5.032, 2.309, 19.17], [8.665, 5.906, 20.242], [7.62, 4.083, 20.396], [3.448, 8.974, 19.998], [0.889, 5.78, 20.848], [2.199, 0.573, 22.526], [4.6, 9.321, 24.54], [1.175, 7.021, 18.65], [8.704, 4.072, 24.115], [6.667, 9.401, 20.824], [0.786, 5.827, 23.013], [8.812, 2.373, 20.768], [8.946, 3.785, 18.722], [3.74, 3.921, 18.806], [0.79, 2.324, 23.012], [-0.332, 7.576, 22.722], [3.748, 6.702, 14.155], [6.04, 2.322, 23.02], [1.029, 2.345, 20.946], [6.243, 2.371, 20.896], [4.545, 9.095, 18.19], [7.246, 7.522, 20.312], [4.924, 4.073, 22.728], [0.967, 3.932, 18.917], [0.788, 9.325, 23.011], [-0.327, 0.574, 22.722], [-0.649, 5.824, 24.538], [4.598, 5.824, 24.541], [9.242, 10.717, 19.319], [2.384, 3.962, 20.39], [8.702, 7.573, 24.115], [7.45, 0.566, 22.534], [2.906, 9.479, 16.914], [0.331, 10.466, 15.358], [6.316, 4.148, 18.844], [7.644, 0.712, 20.426], [2.197, 4.075, 22.531], [8.707, 0.57, 24.114], [7.411, 5.825, 24.488], [7.413, 2.325, 24.49], [9.33, 10.147, 17.321], [2.157, 5.829, 24.484], [9.206, 8.602, 11.266], [2.819, 2.762, 16.214], [6.038, 9.323, 23.018], [2.193, 7.582, 22.529], [-0.328, 4.075, 22.722], [2.161, 2.326, 24.484], [3.449, 7.574, 24.113], [4.601, 2.322, 24.541], [2.095, 7.559, 20.457], [-0.519, 1.628, 17.286], [7.411, 9.322, 24.491], [4.82, 5.688, 18.921], [2.227, 7.886, 11.948], [10.372, 8.322, 13.861], [7.652, 2.716, 17.11], [9.583, 7.29, 12.397], [3.545, 2.238, 20.65], [9.441, 6.238, 17.261], [7.338, 4.258, 15.59], [5.774, 4.989, 12.22], [1.719, 0.966, 16.747], [4.133, 2.165, 13.408], [6.177, 5.779, 20.814], [5.689, 7.574, 19.034], [6.661, 10.065, 15.079], [5.529, 0.882, 14.393], [4.182, 11.001, 18.867], [1.798, 7.868, 16.973], [6.829, 6.665, 16.75], [4.81, 3.47, 14.673], [1.492, 1.005, 18.87], [2.575, 6.198, 12.86], [6.107, 5.586, 15.311], [4.737, 4.979, 16.621], [3.549, 7.251, 17.786]]}, "notes_on_the_results": {"known_limit": "Where our DFT code holds a lanthanide's 4f shell in the core, it uses pslibrary's PAW files with an added f projector. That projector was set by agreement with VASP, so a repeat in VASP isn't wholly independent. "}, "run_times": ["melt and quench of 2 cells with the learned potential PET-MAD, 64 runs (167 atoms): 2,079 to 9,464 s each on 4 vCPUs (AMD EPYC, Intel Xeon).", "r²SCAN relaxation in our DFT code, 127 runs (167 atoms): 166 to 764 s each on 16 vCPUs (AMD EPYC, Intel Xeon).", "HSE06 single point in our DFT code, 4 runs (167 atoms): 463 to 773 s each on 16 vCPUs (AMD EPYC)."]}